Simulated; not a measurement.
{"formula": "C6H7NO2S", "space_group": "Pc", "property": "band gap", "method": {"name": "HSE06, without phonons or spin–orbit coupling, but for the values that name the coupling", "program": "dft", "known_error": "In our tests on crystals of molecules or rare-gas atoms, HSE06's gap was 2 to 4.6 eV narrower than our G₀W₀'s and 3.8 narrower than one measured band gap, though 0.3 above one edge of absorption."}, "notes": ["HSE06's band edges were sought on its k-mesh, at points where the ground state's bands lie at or near their edges, and where its own levels pointed to a narrower gap. So a place that symmetry doesn't fix is usually taken from those bands, and is only rough.", "Coordinates of k are in the reciprocal axes of the conventional cell."], "caution": "The crystal's structure or ground state is in some doubt; see the notes after the results.", "values": {"band_gap_eV": 4.92, "gap_type": "indirect, but nearly direct", "valence_top_at": "zone-boundary point k = (0.5, 0.5, 0)", "conduction_bottom_at": "near k = (0.5, 0.4, 0)", "least_direct_gap_eV": 4.93, "least_direct_gap_at": "zone-boundary point k = (0.5, 0.5, 0)", "band_gap_with_spin_orbit_eV": 4.92}, "structure": {"cell": {"a": 8.065, "b": 4.902, "c": 8.644, "beta": 108.08}, "sites": [["C", "2a", 0, 0.0329, 0], ["C", "2a", 0.0053, 0.4161, 0.8229], ["C", "2a", 0.1729, 0.0831, 0.0884], ["C", "2a", 0.1783, 0.4634, 0.9124], ["C", "2a", 0.2614, 0.2991, 0.0449], ["C", "2a", 0.918, 0.2006, 0.8684], ["H", "2a", 0.2486, 0.3701, 0.379], ["H", "2a", 0.2391, 0.0484, 0.6898], ["H", "2a", 0.3959, 0.3391, 0.1143], ["H", "2a", 0.5999, 0.4838, 0.8774], ["H", "2a", 0.5978, 0.1863, 0.974], ["H", "2a", 0.9294, 0.1362, 0.5303], ["H", "2a", 0.9385, 0.4559, 0.2203], ["O", "2a", 0.6532, 0.275, 0.607], ["O", "2a", 0.6674, 0.152, 0.2632], ["N", "2a", 0.5797, 0.2784, 0.8643], ["S", "2a", 0.6962, 0.1388, 0.7622]], "relaxed_in": "r²SCAN+rVV10", "starting_structure": "a measured one from the Crystallography Open Database"}, "ground_state": {"method": "r²SCAN+rVV10", "program": "dft", "energy_above_hull_meV_per_atom": 222, "band_gap_eV": 4.17, "magnetic_order": "none"}, "notes_on_the_results": {"notes": ["At their nearest, the two edges' k-points lie 0.12 Å⁻¹ apart.", "Spin–orbit coupling doesn't change the gap in r²SCAN on this structure, and so is taken not to change HSE06's.", "The remaining notes are on the crystal's structure and ground state.", "The crystal's relaxation moved far from the starting structure.", "Its volume ends 8% smaller and its cell's b ends 11% shorter than in the measured structure from which it began. The calculation leaves out thermal and zero-point expansion.", "Another structure of this formula, a measured one (COD 2018597) in space group P2_1/c, made of separate C₆H₇O₂NS molecules whose atoms are bonded differently, lies 58 meV per atom below the crystal."]}, "run_times": {"this_property": ["HSE06 single point with band energies (34 atoms, 16 k-points, bands at 3 k-points): 21 s on 16 vCPUs (AMD EPYC).", "r²SCAN single point (34 atoms, 32 k-points): 18 s on 4 vCPUs (Intel Xeon).", "r²SCAN single point (34 atoms, 120 k-points): 14 s on 16 vCPUs (Intel Xeon).", "r²SCAN single point with band energies, 3 runs (34 atoms, 32 k-points): from 11 s (bands at 10 k-points) to 28 s (bands at 90 k-points) on 16 vCPUs (Intel Xeon), summing to 58 s.", "r²SCAN+SOC single point with band energies (34 atoms, 32 k-points, with a search for the band edges over many further k-points): 1.8 min on 16 vCPUs (Intel Xeon).", "Together these used 55 vCPU-minutes.", "Of these, the runs added for a study of the band edges with spin–orbit coupling (methods run: r²SCAN, r²SCAN+SOC) used 49 vCPU-minutes.", "A calculation may also rest on runs that weren't added for it."]}}